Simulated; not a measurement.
{"formula": "Mg2Si5N8", "space_group": "Cc", "property": "surface energy and band edges", "of": {"face": "(1 1 -1)", "terminations": ["MgSi (out of MgSi2), with N (out of MgN2) at 0.12 Å and 2 N at 1.19 Å beneath it as cut", "MgN (out of MgN2), with Si (out of MgSi2) at 0.18 Å and Si at 0.48 Å beneath it as cut"]}, "method": {"name": "r²SCAN on a slab", "program": "dft"}, "notes": ["The cut isn't flat, but goes round some atoms.", "The cut breaks 8.2 Si–N (1.71 to 1.78 Å) and 5.5 Mg–N (2.09 to 2.30 Å) bonds per nm², for the two new faces together.", "The slab's two sides differ, so its energy and stress are their means, and any pair of numbers is in the order of the terminations.", "The slab is bare and stoichiometric. A learned potential (PET-OMat) chose its cut.", "The remaining notes are on the crystal's structure and ground state.", "The gap in r²SCAN is typically 20 to 30% too narrow, by our tests."], "caution": "Some of these results are doubtful; see the notes after them.", "values": {"mean_surface_energy_J_per_m2": null, "ionisation_energy_eV": null, "electron_affinity_eV": null}, "structure": {"cell": {"a": 14.104, "b": 5.356, "c": 9.542, "beta": 110.98}, "sites": [["Mg", "4a", 0, 0.2368, 0], ["Mg", "4a", 0.0514, 0.2595, 0.6291], ["Si", "4a", 0.0288, 0.2249, 0.3183], ["Si", "4a", 0.2192, 0.0047, 0.0171], ["Si", "4a", 0.2253, 0.3119, 0.271], ["Si", "4a", 0.3319, 0.1856, 0.823], ["Si", "4a", 0.3348, 0.4938, 0.5812], ["N", "4a", 0.0937, 0.0455, 0.4749], ["N", "4a", 0.1007, 0.3964, 0.2335], ["N", "4a", 0.2461, 0.0152, 0.3549], ["N", "4a", 0.2585, 0.2783, 0.1142], ["N", "4a", 0.2898, 0.2257, 0.6319], ["N", "4a", 0.3165, 0.4858, 0.891], ["N", "4a", 0.4561, 0.0886, 0.8958], ["N", "4a", 0.4628, 0.4819, 0.6742]], "relaxed_in": "r²SCAN", "starting_structure": "a calculated one from the Open Quantum Materials Database", "slab": {"atoms": 150, "thickness_A": 23.0, "surface_cell": {"a": 7.54, "b": 9.99, "gamma": 75.8}}}, "ground_state": {"method": "r²SCAN", "program": "dft", "energy_above_hull_meV_per_atom": 56, "magnetic_order": "none"}, "notes_on_the_results": {"notes": ["As cut, the slab has an electric field inside, from a polar cut or from charge that passes between its sides, and it wasn't relaxed. Another termination of this face needn't have one. Such a field tilts a slab's levels, and makes its energy depend on its thickness. So its figures are unreliable, and none is given as a value."], "on_the_method": {"known_error": "None applies, since it gives no value."}}, "run_times": {"this_property": ["The learned potential PET-OMat, first guess at the structure, which DFT may not use (30 atoms): 23 s on 4 vCPUs (AMD EPYC).", "The learned potential PET-OMat, screening and relaxations of candidate slabs, 5 runs: from 4.1 min (at most 128 atoms, 1 face) to 10 min (at most 128 atoms, 12 faces) on 16 vCPUs, summing to 30 min.", "r²SCAN single point, 15 runs: from 11 s (30 atoms, 54 k-points) to 9.3 min (150 atoms, 48 k-points, cell with vacuum) on 16 vCPUs (AMD EPYC), summing to 38 min.", "r²SCAN single point, 2 runs (30 atoms): 24 s (36 k-points) and 29 s (48 k-points) on 4 vCPUs (AMD EPYC).", "r²SCAN single point, 2 runs: 20 s (30 atoms, 45 k-points) and 1.9 min (90 atoms, 9 k-points, cell with vacuum) on 4 vCPUs (Intel Xeon 6975P-C).", "r²SCAN single point, 2 runs (30 atoms): 2.4 min (704 k-points) and 2.8 min (720 k-points) on 16 vCPUs.", "r²SCAN relaxation in a fixed cell (90 atoms, 6 k-points, cell with vacuum, 6 steps): 53 s on 16 vCPUs (AMD EPYC).", "r²SCAN relaxation in a fixed cell, 4 runs (cell with vacuum): from 28 s (60 atoms, 9 k-points, 6 steps) to 2.4 min (90 atoms, 35 k-points, 6 steps) on 16 vCPUs (AMD EPYC), summing to 5.4 min.", "r²SCAN single point with band energies (150 atoms, 9 k-points, bands at 17 k-points, cell with vacuum): 2.7 min on 16 vCPUs (AMD EPYC).", "r²SCAN single point with band energies, 2 runs (30 atoms, bands at 1 k-point): 15 s (20 k-points) and 18 s (30 k-points) on 4 vCPUs (AMD EPYC).", "HSE06 single point with band energies (30 atoms, 20 k-points, bands at 3 k-points): 30 s on 16 vCPUs (AMD EPYC).", "HSE06 single point (60 atoms, 12 k-points, cell with vacuum): 1.8 min on 16 vCPUs (AMD EPYC).", "Together these used 23 vCPU-hours.", "These runs were for 5 cuts of its faces together."]}}